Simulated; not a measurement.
{"formula": "Ta6Nb3Ru", "space_group": "P2_1/m", "property": "Bader charges", "method": {"name": "r²SCAN, with Bader's analysis of the density", "program": "our DFT code", "known_error": "In our tests on over 100 crystals, our DFT code's and VASP's mean charges of an element differed by 0.01 e in the median, and by about 0.3 e at most, in perchlorates, where our DFT code's match a calculation with all the electrons."}, "notes": ["Sites are numbered by element in the order of the structure's list, and are given only where an element's atoms differ by 0.05 e or more.", "A Bader charge is not an oxidation state: in a salt it's usually smaller, and in an alloy it also counts how the atoms share the space.", "Our own script averages the atoms' charges, and gives any maximum of the density on a bond between two like atoms of a non-metal or metalloid to those atoms.", "Electrons between the atoms, as in an electride, count as an atom's unless the density has a maximum there.", "The values leave out spin–orbit coupling."], "structure": {"cell": {"a": 8.026, "b": 4.63, "c": 9.774, "beta": 105.56}, "sites": [["Ta", "2e", 0.0501, 0.25, 0.3925], ["Ta", "2e", 0.1486, 0.25, 0.6994], ["Ta", "2e", 0.2413, 0.25, 0.0012], ["Ta", "2e", 0.4507, 0.25, 0.6012], ["Ta", "2e", 0.6543, 0.25, 0.195], ["Ta", "2e", 0.8547, 0.25, 0.808], ["Nb", "2e", 0.3512, 0.25, 0.2996], ["Nb", "2e", 0.546, 0.25, 0.8985], ["Nb", "2e", 0.7551, 0.25, 0.5023], ["Ru", "2e", 0.9508, 0.25, 0.0971]], "relaxed_in": "r²SCAN", "starting_structure": "a calculated one from the Alexandria database"}, "values": {"mean_charges_e": {"Ta": 0.16, "Nb": 0.15, "Ru": -1.37}, "charges_of_unlike_sites_e": {"Ta1": 0.11, "Ta2": -0.04, "Ta3": 0.4, "Ta4": -0.06, "Ta5": 0.13, "Ta6": 0.4, "Nb1": 0.09, "Nb2": 0.14, "Nb3": 0.22}, "mean_basin_volumes_Å3": {"Ta": 17.5, "Nb": 16.7, "Ru": 19.8}}, "ground_state": {"method": "r²SCAN", "program": "our DFT code", "energy_above_hull_meV_per_atom": 27, "magnetic_order": "none"}, "run_times": {"this_property": ["Our DFT code, r²SCAN single point with Bader charges (20 atoms, 270 k-points): 26 s on 16 vCPUs (AMD EPYC)."]}}